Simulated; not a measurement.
{"formula": "LaScMnGe2", "space_group": "I-4m2", "property": "magnetic ground state among collinear orders", "method": {"name": "r²SCAN", "program": "dft", "known_error": "On metals of V to Ni other than oxides and halides in our tests, it told rightly whether a magnet has a net moment or is an antiferromagnet in 82 of 96, made strong magnets' net moments 14% too large on average, and gave moments to 13 of 22 that have no magnetic order. Its competing phases and elements may have used any of our builds. Put on one zero, their energies agreed within 0.13 meV per atom in nine of ten, but about one magnetic run in fifty ended in another state."}, "notes": ["The moments are spins alone, and a site's is that within a sphere whose radius is about 0.4 of its atom's shortest bond.", "Plain r²SCAN's moments in the antiferromagnetic metals that we tested were about right where the measured ones are large, but 1 to 2 μB too high where those are about 2 μB or less. Plain r²SCAN also gives moments, small or large, to many metals that have no magnetic order."], "caution": "Some of these results are doubtful; see the notes after them.", "structure": {"cell": {"a": 4.31, "c": 11.728}, "sites": [["La", "2a", 0, 0, 0], ["Sc", "2c", 0, 0.5, 0.25], ["Mn", "2d", 0, 0.5, 0.75], ["Ge", "4e", 0, 0, 0.3886]], "relaxed_in": "r²SCAN", "starting_structure": "a calculated one from the Alexandria database"}, "values": {"magnetic_order": "antiferromagnetic", "kind_of_order_is_decided_in_this_method": true, "net_moment_μB_per_formula_unit": 0.0, "site_moments_μB": {"Mn": [3.99, -3.99]}, "list_of_orders": [{"order": "the ground state's order (spins opposed in none of the Mn–Mn pairs at 4.31 Å and all at 6.61 Å)", "energy_meV_per_magnetic_atom": -87}, {"order": "parallel spins", "energy_meV_per_magnetic_atom": 0}, {"order": "spins opposed in half of the Mn–Mn pairs at 4.31 Å and half at 6.61 Å", "energy_meV_per_magnetic_atom": 25}, {"order": "spins opposed in all of the Mn–Mn pairs at 4.31 Å and half at 6.61 Å", "energy_meV_per_magnetic_atom": 101}]}, "ground_state": {"method": "r²SCAN", "program": "dft", "energy_above_hull_meV_per_atom": 33}, "notes_on_the_results": {"notes": ["By their coarse meshes of k-points, the list's energies can be several meV off.", "Spins are parallel out to 6.10 Å, and opposed in all of the Mn–Mn pairs at 6.61 Å and in none at 8.62 Å. The spins form alternating (001) layers, 5.9 Å apart.", "This is the lowest state found from four collinear starts. The list's distances and energies, per Mn, are from rougher runs with fewer k-points, on the structure relaxed from parallel spins. With the full k-points, and relaxed only where that promised a gain, this state lies 85 meV per Mn below parallel spins. Relaxing this order promised next to no gain, so its structure is the one to which the parallel start relaxed."]}}